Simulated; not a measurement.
{"formula": "Cu3Al", "space_group": "Fm-3m", "property": "dilute substitutional solute", "of": {"solute": "Sr"}, "method": {"name": "r²SCAN supercell, relaxed in a fixed cell and corrected for its strain", "program": "dft", "known_error": "In pure non-magnetic metals, plain r²SCAN missed 22 measured heats of solution by 0.13 eV on average and up to 0.5, 32 changes of volume by 0.6 Å³ and up to 3.8, with transition metals' the worst, and 18 bindings with a vacancy by 0.07 eV and up to 0.2, and all three heats at saturation were 0.3 to 0.7 eV too high; no compound was checked."}, "notes": ["One atom of Sr took the place of one of Al or Cu in a supercell of 64 atoms that repeats every 10.0 Å, and the atoms were relaxed in the fixed cell. Each of three unlike sites was calculated.", "No site between the atoms was calculated. Each relaxation kept its starting symmetry, so a lower form with less would have been missed. Zero-point motion and the entropy of vibrations are left out.", "An element's sites are numbered in the order in which the structure lists them.", "The remaining notes are on the crystal's structure and ground state.", "A real form can lie above another if it is made at high pressure or temperature. DFT can also misrank two forms, as r²SCAN puts rutile above anatase, and hcp Co above bcc."], "caution": "Some of these results are doubtful; see the notes after them.", "values": {"replaces": "Al", "heat_of_solution_from_its_element_eV": 3.01, "chemical_potential_of_the_replaced_atom_for_that_heat_from_its_element_eV": -0.61, "heat_of_solution_at_saturation_eV": 3.83, "change_of_volume_Å3_per_solute_atom": 19.3}, "structure": {"cell": {"a": 5.782}, "sites": [["Cu", "4a", 0, 0, 0], ["Cu", "8c", 0.25, 0.25, 0.25], ["Al", "4b", 0.5, 0.5, 0.5]], "relaxed_in": "r²SCAN", "starting_structure": "a calculated one from the Materials Project"}, "ground_state": {"method": "r²SCAN", "program": "dft", "energy_above_hull_meV_per_atom": 17, "magnetic_order": "none"}, "notes_on_the_results": {"notes": ["Its heat of solution on Al is 3.01 eV, counted from fcc Sr (space group Fm-3m, ferromagnetic in r²SCAN, unlike the real metal; the moments lower it by about 8 meV per atom). That is for the growth of the host that favours the solute most, with a chemical potential, counted from the element at 0 K, of −0.61 eV for Al, in equilibrium with solid Cu₁₀Al₃ (structure by analogy). It would be 3.77 eV on Cu1 and 4.25 eV on Cu2, in the growth that favours each. At saturation the heat on Al is 3.83 eV, with chemical potentials, counted from the elements at 0 K, of −0.82 eV for Sr and −0.61 eV for Al, in equilibrium with solid Cu₁₀Al₃ (structure by analogy) and solid SrCu₇Al₆ (structure by analogy). That heat depends on how stable solid Cu₁₀Al₃ and solid SrCu₇Al₆ really are, for which only a predicted structure was used. The higher that is, the less dissolves.", "Relaxing moves the nearest atoms: 14 Cu by 0.07 to 0.17 Å outwards. By the cell's stress and the host's bulk modulus, each atom of Sr would swell the crystal by 19.3 Å³, or 160% of a mean atom's volume. For the fixed cell's strain, 0.15 eV has been taken off its energy there. For so large a misfit, larger cells changed the heats by up to 0.2 eV in our tests. No moment was put on the solute.", "The remaining notes are on the crystal's structure and ground state.", "The crystal lies 17 meV per atom above another structure of this formula, one from the Materials Project in space group Pmmn."]}, "run_times": {"this_property": ["Choice of a supercell: 2 s on 16 vCPUs (Intel Xeon).", "r²SCAN single point, 3 runs (4 atoms, 3,456 k-points): 6 to 9 s each on 4 vCPUs (Intel Xeon), summing to 22 s.", "r²SCAN single point, 6 runs (64 atoms): from 31 s (3×3×3 k-mesh, spin-polarised) to 97 s (6×6×6 k-mesh) on 16 vCPUs (AMD EPYC), summing to 5.2 min.", "r²SCAN relaxation in a fixed cell, 6 runs (64 atoms, 3×3×3 k-mesh): from 19 s (4 steps) to 40 s (5 steps) on 16 vCPUs (AMD EPYC), summing to 3.0 min.", "Together these used 2.2 vCPU-hours.", "Its runs, timed or not, include those on the perfect crystal, but not any shared ones behind its elements' energies and its competing phases."]}}